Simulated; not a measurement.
{"material": "amorphous Si₅₅Ca₃₇Ti₈ oxide", "nominal_atomic_percent": {"Ca": 14.07, "O": 61.98, "Si": 20.91, "Ti": 3.04}, "how_its_cells_were_made": "The learned potential PET-MAD-S 1.6 cooled 6 melts of about 100 atoms (starting temperature 3700 to 4000 K) at 82 to 89 K/ps, with its pressure corrected to DFT's, to 45% of their starting temperature, and then to 300 K in a few ps. VASP, in r²SCAN+rVV10 without spin, then relaxed each glass's atoms and volume at 0 K. Springs kept the hot anions from pairing. So fast a quench leaves more disorder than a real glass has, and the composition may really crystallise or unmix.", "cell": "Number 6 of 6. One cell's values scatter about the glass's.", "atoms_in_the_cell": {"Ca": 14, "O": 60, "Si": 20, "Ti": 3}, "structure": {"method": "A learned potential's quench, last relaxed in r²SCAN+rVV10 by our DFT code.", "cubic_cell_side_angstrom": 11.083, "positions_angstrom": {"Ca": [[1.01, 7.39, 6.35], [6.91, 5.88, 10.36], [1.03, 5.84, 0.77], [4.36, 8.75, 5.71], [6.31, 0.71, 9.23], [7.35, 10.58, 6.35], [9.88, 6.7, 3.75], [8.22, 3.26, 8.13], [10.09, 0.53, 9.71], [6.45, 5.33, 2.95], [3.38, 9.49, 10.88], [3.35, 3.35, 3.01], [1.79, 8.96, 3.06], [1.33, 3.84, 7.93]], "O": [[6.86, 1.6, 7.11], [2.13, 3.5, 0.67], [8.31, 1.72, 9.89], [5.57, 6.42, 1.09], [0.39, 10.95, 3.6], [9.86, 10.94, 5.7], [4.58, 0.98, 2.58], [2.58, 4.86, 4.81], [3.96, 4.33, 9.98], [6.41, 4.02, 6.9], [7.64, 7.3, 3.42], [8.56, 2.9, 1.21], [10.0, 6.36, 6.06], [2.66, 10.88, 9.0], [8.9, 9.72, 3.55], [8.75, 4.92, 2.86], [7.33, 6.47, 6.7], [2.19, 9.01, 7.18], [1.23, 2.16, 2.55], [3.57, 5.81, 2.64], [9.62, 9.17, 10.3], [8.78, 5.36, 8.85], [4.82, 5.94, 5.98], [9.21, 5.38, 0.3], [6.83, 3.69, 10.33], [2.4, 2.36, 9.38], [9.23, 7.99, 8.01], [2.66, 7.46, 4.67], [1.17, 9.02, 9.75], [5.37, 10.08, 10.12], [5.34, 3.41, 1.96], [8.17, 10.42, 8.56], [0.1, 4.38, 9.76], [5.7, 9.32, 7.54], [2.35, 5.98, 8.16], [2.68, 1.41, 4.3], [0.26, 2.05, 5.08], [4.46, 1.4, 7.96], [6.57, 1.37, 0.67], [5.08, 0.93, 5.24], [3.5, 10.08, 4.11], [8.44, 8.47, 5.65], [0.2, 10.66, 7.98], [3.58, 8.3, 1.7], [4.11, 1.87, 0.17], [1.83, 1.45, 7.1], [5.48, 5.91, 8.52], [10.81, 6.85, 10.04], [3.65, 3.65, 6.95], [3.05, 6.43, 0.05], [0.44, 8.25, 1.06], [4.31, 7.93, 9.43], [7.11, 8.18, 9.54], [0.01, 8.65, 4.59], [4.89, 3.61, 4.73], [0.25, 1.5, 0.16], [10.26, 2.17, 7.72], [6.34, 9.46, 4.57], [10.9, 3.94, 1.53], [0.99, 6.18, 3.07]], "Si": [[7.58, 2.51, 11.08], [9.31, 4.28, 1.54], [8.5, 8.96, 9.08], [8.77, 7.21, 6.65], [5.24, 1.93, 1.4], [3.24, 3.07, 10.59], [10.27, 10.03, 4.41], [3.96, 4.54, 5.67], [7.68, 8.71, 4.16], [5.61, 8.87, 9.08], [2.89, 1.25, 8.28], [4.05, 0.48, 4.07], [2.41, 6.16, 3.79], [0.73, 2.65, 1.08], [6.05, 5.58, 7.06], [1.54, 9.84, 8.35], [4.04, 6.82, 1.32], [9.99, 5.42, 9.87], [1.08, 1.33, 3.93], [11.02, 8.35, 10.64]], "Ti": [[11.05, 1.04, 6.68], [3.68, 6.08, 9.29], [5.35, 2.33, 6.49]]}}, "density": {"method": "The volume that VASP's r²SCAN+rVV10 gave after the learned potential's quench.", "known_error": "It was 4% from the measured density (root mean square) in 45 oxide glasses and dense films.", "g_per_cm3": 2.72}, "thermal_conductivity": {"method": "Calculated by the harmonic theory of Allen and Feldman, in r²SCAN+rVV10 without spin, by our plane-wave PAW DFT code. That relaxed the cell's atoms again at its volume, to 0.003 eV/Å, and found its force constants by perturbation theory, at 500 eV and Γ. They were interpolated to 4×4×4 wavevectors, with the long-ranged forces of the Born charges. A mode's diffusivity sums its couplings to the others by the heat flux, and we gave that sum's delta function a Gaussian's standard deviation of 1.3 meV, which is four spacings of the lower half of the modes. The modes have Bose–Einstein statistics, and the structure is frozen at every temperature. Anharmonicity, the long free paths of sound waves, any electrons' heat and a film's interfaces are left out.", "known_error": "It usually reads low, and it failed its check on films. For about 55 bulk oxide glasses at room temperature, it gave a median 0.8 of the measured value, and 0.65 to 1.1 for eight in ten. About a quarter of those were measured as diffusivities, which we multiplied by our own heat capacities. For 19 oxide and nitride films the median was 0.8 too, but that range was 0.5 to 1.6, and it predicted the changes between one laboratory's films no better than assuming none. In–Zn and In–Ga–Zn oxides read 0.45 to 0.75, and no oxide of Hf or Zr could be checked. Other temperatures are nearly unchecked, and the cold values can be much lower still, as Si₃N₄'s was at 100 K.", "at_300_k_w_per_m_k": 0.802, "along_x_y_and_z_at_300_k_w_per_m_k": [0.877, 0.751, 0.778], "by_temperature_w_per_m_k": {"100 K": 0.432, "150 K": 0.586, "200 K": 0.685, "250 K": 0.753, "300 K": 0.802, "400 K": 0.867, "500 K": 0.906, "600 K": 0.932}}, "dielectric_response": {"method": "Perturbation theory in r²SCAN+rVV10 by our DFT code, on a shifted 2×2×2 mesh, with the ions' part from the harmonic modes at Γ. One soft mode can dominate that part in a cell.", "known_error": "These weren't themselves checked against measurements. In 356 oxide cells both constants were a median 2% above those of a method in VASP, whose static constant erred by about 25% against measured oxides. That one was 1.6 to 1.8 times too high for five of nine films with much La or Zr, and only 0.4 to 0.6 of the four highest measured constants, those of Nb₂O₅, SrTa₂O₆, LaLuO₃ and a bismuth borate.", "electronic_dielectric_constant": 2.68, "static_dielectric_constant": 8.3, "mean_born_charges_e": {"Ca": 2.37, "O": -1.79, "Si": 3.13, "Ti": 3.85}}, "run_times": ["r²SCAN+rVV10 relaxation, perturbation theory with a field and Allen–Feldman sums in our DFT code (97 atoms): 513 s on 16 vCPUs (AMD EPYC)."]}